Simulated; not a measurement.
{"formula": "RbEuBr3", "space_group": "I4/mcm", "property": "electric field gradients and quadrupole couplings", "method": {"name": "r²SCAN+rVV10", "program": "dft", "known_error": "In our tests on 74 crystals, none a known magnet or with a U, 83 quadrupole couplings lay typically 10% from the measured ones, but small ones can be far off, and in four salts with nearly degenerate d orbitals Fe's Mössbauer splittings were mostly 1.6 to 3 times too large."}, "notes": ["The gradients are for atoms at rest. Vzz is the tensor's principal value of largest size. A coupling is the size of eQVzz/h, for the isotope's tabulated quadrupole moment Q (Stone, IAEA, INDC(NDS)-0833, 2021). A site's number counts its element's sites in the structure's order.", "Spin–orbit coupling is left out, which can move the gradients at and beside Eu. In our tests it moved some heavy elements' by next to nothing, and Bi's in Bi₂Se₃ by over half.", "We haven't compared a gradient at Eu with measurement, so the known error doesn't cover it.", "The gradients are those of the magnetic state, whose order, uneven filling of the orbitals or slight distortion can give a site a gradient or an asymmetry that the structure's symmetry forbids. Where it makes a site's atoms differ, the largest is given. An NQR line leaves out the hyperfine field of that order, which would split it.", "The remaining notes are on the crystal's structure and ground state.", "r²SCAN can make the volume of a compound of divalent Eu 5% too small.", "r²SCAN puts europium's filled 4f states too high, so the real gap may be much wider than r²SCAN's.", "r²SCAN+rVV10 can choose the wrong magnetic order, or give one to a crystal that really has none."], "caution": "Some of these results are doubtful; see the notes after them.", "values": {"sites": {"Rb": {"Vzz_1e21_V_per_m2": -3.36, "asymmetry": 0.0, "isotope": "87Rb", "quadrupole_coupling_size_MHz": 10.9, "highest_NQR_line_MHz": 5.43}, "Eu": {"Vzz_1e21_V_per_m2": 1.62, "asymmetry": 0.0, "isotope": "151Eu", "quadrupole_coupling_size_MHz": 35.5, "highest_NQR_line_MHz": 10.6}, "Br1": {"Vzz_1e21_V_per_m2": 4.03, "asymmetry": 0.0, "Vzz_axis": "along c (towards a neighbouring Eu)", "isotope": "79Br", "quadrupole_coupling_size_MHz": 30.1, "highest_NQR_line_MHz": 15.1}, "Br2": {"Vzz_1e21_V_per_m2": 5.08, "asymmetry": 0.86, "Vzz_axis": "at right angles to c", "isotope": "79Br", "quadrupole_coupling_size_MHz": 37.9, "highest_NQR_line_MHz": 21.2}}}, "structure": {"cell": {"a": 7.978, "c": 11.872}, "sites": [["Rb", "4b", 0, 0.5, 0.25], ["Eu", "4c", 0, 0, 0], ["Br", "4a", 0, 0, 0.25], ["Br", "8h", 0.1701, 0.6701, 0]], "relaxed_in": "r²SCAN+rVV10", "starting_structure": "a calculated one, made by putting other elements into a structure from the Materials Project or the Crystallography Open Database and relaxing it with the learned potential PET-OMat"}, "ground_state": {"method": "r²SCAN+rVV10", "program": "dft", "energy_above_hull_meV_per_atom": 51, "magnetic_order": "ferromagnetic", "kind_of_order_is_decided_in_this_method": false}, "notes_on_the_results": {"notes": ["By Löwdin's projections, Br1's p orbital along the axis of Vzz holds 1.78 electrons, and the two across it 1.87 each on average; Br2's p orbital along the axis of Vzz holds 1.78 electrons, and the two across it 1.87 each on average. These counts move charge from anions to cations, so they compare only between sites with like neighbours, and to about 0.03 electron. In our tests an imbalance of under 0.2 electron followed the gradient poorly.", "Where the asymmetry is near 1, Vzz's sign and axis say little.", "The remaining notes are on the crystal's structure and ground state.", "Another structure of this formula, one built by analogy with a form of RbCaBr₃, in space group Pnma, lies 20 meV per atom below the crystal.", "The magnetic order is undecided, since the lowest states are too close to rank with confidence.", "The gap depends on the order: in r²SCAN+rVV10 and on the same k-points, another state, with opposed spins and no net moment, has a gap that is 0.06 eV wider."]}, "run_times": {"this_property": ["r²SCAN+rVV10 single point with electric field gradients (10 atoms, 128 k-points, spin-polarised): 23 s on 16 vCPUs (Intel Xeon).", "r²SCAN+rVV10 single point (10 atoms, 128 k-points, spin-polarised): 41 s on 16 vCPUs (Intel Xeon).", "Together these used 17 vCPU-minutes."]}}